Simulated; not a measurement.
{"formula": "Ta2Mn3Si", "space_group": "P6_3/mmc", "property": "plasma frequency and Fermi velocity", "method": {"name": "r²SCAN", "program": "The DFT code and BoltzTraP2 26.3.1", "known_error": "In our tests on 28 metals, its plasma frequencies missed the measured ones by 13% in the median and were mostly too high, most of all in the magnets Fe and FeSn, at 1.7 and 2.6 times the measured."}, "notes": ["BoltzTraP2 interpolated the bands from 675 irreducible k-points. The sums over the Fermi surface are at 300 K, without spin–orbit coupling. The plasma frequency is Drude's, unscreened. All electrons are taken to have one mean free path λ, which isn't calculated. Correlations that make electrons heavier are left out.", "These are the figures of the magnetic order that is given, and can change much with that order.", "The remaining notes are on the crystal's structure and ground state.", "r²SCAN can give a metal moments that are too large, or that the real one lacks, and can choose the wrong order."], "structure": {"cell": {"a": 4.895, "c": 7.795}, "sites": [["Ta", "4f", "1/3", "2/3", 0.0641], ["Mn", "6h", 0.8296, 0.6592, 0.25], ["Si", "2a", 0, 0, 0]], "relaxed_in": "r²SCAN", "starting_structure": "a calculated one, made by putting other elements into a structure from the Materials Project or the Crystallography Open Database and relaxing it with the learned potential PET-OMat"}, "values": {"plasma_frequency_eV": 2.53, "rms_fermi_velocity_1e5_m_per_s": 2.1, "resistivity_times_mean_free_path_1e-16_ohm_m2": 17.9, "lowest_plasma_frequency_eV": 2.37, "highest_plasma_frequency_eV": 2.6, "resistivity_times_mean_free_path_along_best_axis_1e-16_ohm_m2": 16.6, "resistivity_times_mean_free_path_along_worst_axis_1e-16_ohm_m2": 21.1}, "ground_state": {"method": "r²SCAN", "program": "dft", "energy_above_hull_meV_per_atom": 0, "magnetic_order": "antiferromagnetic"}, "notes_on_the_results": {"notes": ["The plasma frequency is 2.60 eV in the ab plane and 2.37 along c, with a root mean square of 2.53. On their own k-mesh, these sums have 0.75 states per eV and atom at the Fermi level.", "The resistivity times λ is 16.6 × 10⁻¹⁶ Ω m² in the ab plane and 21.1 along c, with a harmonic mean of 17.9."]}, "run_times": {"this_property": ["r²SCAN single point with band energies, 8 runs (12 atoms, 700 k-points, spin-polarised): from 21 s (bands at 56 k-points) to 62 s (bands at 320 k-points) on 16 vCPUs (AMD EPYC), summing to 6.0 min.", "BoltzTraP2, band interpolation and Boltzmann transport, 4 runs (12 atoms, 14 bands): from 4 s (56 irreducible k-points) to 12 s (675 irreducible k-points) on 4 vCPUs, summing to 30 s.", "Together these used 97 vCPU-minutes."]}}